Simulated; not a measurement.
{"formula": "K5BiO5", "space_group": "C2", "property": "electric field gradients and quadrupole couplings", "method": {"name": "r²SCAN", "program": "dft", "known_error": "In our tests on 74 crystals, 83 quadrupole couplings of various elements lay typically 10% from the measured ones, and within 25% four times in five, though small ones can be far off."}, "notes": ["The gradients are for atoms at rest. Vzz is the tensor's principal value of largest size. A coupling is the size of eQVzz/h, for the isotope's tabulated quadrupole moment Q (Stone, IAEA, INDC(NDS)-0833, 2021, and for Bi arXiv:2503.19488). A site's number counts its element's sites in the structure's order. The gradients are calculated with harder PAW data than usual, which can change the gradients at elements other than Bi by about a tenth.", "Spin–orbit coupling is left out, which can move the gradients at and beside Bi. In our tests it moved some heavy elements' by next to nothing, and Bi's in Bi₂Se₃ by over half.", "The remaining notes are on the crystal's structure and ground state.", "The gap in r²SCAN is typically 20 to 30% too narrow, by our tests."], "caution": "Some of these results are doubtful; see the notes after them.", "structure": {"cell": {"a": 11.813, "b": 5.454, "c": 7.198, "beta": 110.29}, "sites": [["K", "2a", 0, 0, 0], ["K", "4c", 0.1676, 0.5079, 0.3404], ["K", "4c", 0.195, 0.5141, 0.8088], ["Bi", "2b", 0, 0.0523, 0.5], ["O", "2b", 0, 0.4271, 0.5], ["O", "4c", 0.1301, 0.9933, 0.3653], ["O", "4c", 0.1391, 1.0018, 0.7824]], "relaxed_in": "r²SCAN", "starting_structure": "a calculated one from the Open Quantum Materials Database"}, "values": {"sites": {"K1": {"Vzz_1e21_V_per_m2": -9.13, "asymmetry": 0.99, "isotope": "39K", "quadrupole_coupling_size_MHz": 13.3, "highest_NQR_line_MHz": 7.67}, "K2": {"Vzz_1e21_V_per_m2": 4.73, "asymmetry": 0.7, "isotope": "39K", "quadrupole_coupling_size_MHz": 6.9, "highest_NQR_line_MHz": 3.72}, "K3": {"Vzz_1e21_V_per_m2": 3.46, "asymmetry": 0.26, "isotope": "39K", "quadrupole_coupling_size_MHz": 5.04, "highest_NQR_line_MHz": 2.55}, "Bi": {"Vzz_1e21_V_per_m2": 10.8, "asymmetry": 0.74, "Vzz_axis": "along b (towards a neighbouring O)", "isotope": "209Bi", "quadrupole_coupling_size_MHz": 110, "highest_NQR_line_MHz": 17.5}, "O1": {"Vzz_1e21_V_per_m2": 11.8, "asymmetry": 0.1, "isotope": "17O", "quadrupole_coupling_size_MHz": 7.31, "highest_NQR_line_MHz": 2.19}, "O2": {"Vzz_1e21_V_per_m2": 13.0, "asymmetry": 0.29, "isotope": "17O", "quadrupole_coupling_size_MHz": 8.04, "highest_NQR_line_MHz": 2.37}, "O3": {"Vzz_1e21_V_per_m2": 12.4, "asymmetry": 0.28, "isotope": "17O", "quadrupole_coupling_size_MHz": 7.69, "highest_NQR_line_MHz": 2.27}}}, "ground_state": {"method": "r²SCAN", "program": "dft", "energy_above_hull_meV_per_atom": 41, "magnetic_order": "none"}, "notes_on_the_results": {"notes": ["By Löwdin's projections, Bi's p orbital along the axis of Vzz holds 0.62 electrons, and the two across it 0.60 each on average. These counts move charge from anions to cations, so they compare only between sites with like neighbours, and to about 0.03 electron. In our tests an imbalance of under 0.2 electron followed the gradient poorly.", "Where the asymmetry is near 1, Vzz's sign and axis say little.", "The remaining notes are on the crystal's structure and ground state.", "The crystal lies 41 meV per atom above another structure of this formula, one built by analogy with a form of Na₅NbO₅, in space group C2/c."]}, "run_times": {"this_property": ["r²SCAN single point with electric field gradients (11 atoms, 240 k-points, 800 eV cutoff): 1.7 min on 4 vCPUs (Intel Xeon).", "r²SCAN single point (11 atoms, 240 k-points): 57 s on 4 vCPUs (Intel Xeon).", "Together these used 11 vCPU-minutes."]}}